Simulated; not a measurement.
{"formula": "Tl2InPuS4", "space_group": "P2/m", "property": "band gap", "method": {"name": "HSE06, without phonons or spin–orbit coupling", "program": "dft", "known_error": "We have no test on such magnets, and in our tests on four magnetic dioxides of actinides HSE06 missed the measured gap by 0.3 eV on average."}, "notes": ["Whether the gap is direct is judged in the zone of the magnetic cell, which is twice as large as the crystal's primitive cell and folds its bands.", "Spin–orbit coupling, which is left out, may narrow or close this gap.", "In our tests on 202 insulators with thallium, it took 0.15 eV off the gap in the median, and up to 1.0.", "HSE06 with spin–orbit coupling isn't set up here for magnets.", "The remaining notes are on the crystal's structure and ground state.", "A partly filled 5f shell has several states in r²SCAN, and a calculation can end in one that is up to 0.1 eV per atom above the lowest, with another gap and another ranking of the magnetic orders.", "r²SCAN puts the filled 5f levels of plutonium too high and the empty ones too low, which can close a gap.", "r²SCAN+rVV10 can give a metal moments that are too large, or that the real one lacks, and can choose the wrong order."], "caution": "The crystal's structure or ground state is in some doubt; see the notes after the results.", "structure": {"cell": {"a": 6.881, "b": 3.979, "c": 7.802, "beta": 107.44}, "sites": [["Tl", "1a", 0, 0, 0], ["Tl", "1e", 0.5, 0.5, 0], ["In", "1f", 0, 0.5, 0.5], ["Pu", "1g", 0.5, 0, 0.5], ["S", "2m", 0.2189, 0, 0.6955], ["S", "2n", 0.2567, 0.5, 0.2968]], "relaxed_in": "r²SCAN+rVV10", "starting_structure": "a calculated one from the Alexandria database"}, "values": {"band_gap_eV": 0.69, "gap_type": "indirect", "least_direct_gap_eV": 0.92, "band_gap_with_spin_orbit_eV": null}, "ground_state": {"method": "r²SCAN+rVV10", "program": "dft", "energy_above_hull_meV_per_atom": 43, "band_gap_eV": 0.0, "band_gap_with_spin_orbit_eV": 0.0, "magnetic_order": "antiferromagnetic", "kind_of_order_is_decided_in_this_method": false}, "notes_on_the_results": {"notes": ["The structure was relaxed as a metal's, since r²SCAN+rVV10 leaves it no gap.", "The remaining notes are on the crystal's structure and ground state.", "The ground state's moments on plutonium are the spins alone, without the orbital moments that spin–orbit coupling brings. The real moments on plutonium, and their order, may be quite different, or they may vanish.", "The magnetic order is undecided, since the lowest states are too close to rank with confidence.", "The ground state's bands, in r²SCAN+rVV10, touch or overlap only slightly, and that functional can close a real gap.", "Spin–orbit coupling takes the ground state's density of states at the Fermi level from 0.05 to 0.26 per eV per atom."]}, "run_times": {"this_property": ["HSE06 single point with band energies, 3 runs (16 atoms, 40 k-points, spin-polarised): from 9.9 min (bands at 5 k-points) to 24 min (bands at 6 k-points) on 32 vCPUs (Intel Xeon), summing to 44 min.", "PBEsol+U single point, 2 runs (16 atoms, 8 k-points, spin-polarised): 21 to 28 s each on 4 vCPUs (Intel Xeon).", "PBEsol+U search for the lowest filling of the orbitals (16 atoms, 8 k-points, spin-polarised, light settings): 2.6 min on 4 vCPUs (Intel Xeon).", "Together these used 24 vCPU-hours."]}}